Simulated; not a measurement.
{"formula": "Cs2NiP2S6", "space_group": "P2_1/c", "property": "Raman spectrum", "method": {"name": "harmonic modes at Γ, from force constants by displacements in r²SCAN+rVV10", "program": "The DFT code, with our own scripts for the modes and their symmetries", "known_error": "In our tests on 11 magnets with a gap, ten of them with a U, half of 62 measured Raman lines were met within 1.2%, and nine in ten within 3.8%."}, "notes": ["Only a few kinds of bond are examined in naming a mode's motion, so it may also stretch others.", "At third order the DFT code takes a magnet only in a GGA without a U, whose gap is usually far too narrow, and the response may then be several times too large.", "Scattering by magnons is left out.", "The remaining notes are on the crystal's structure and ground state.", "Without a U, the gap in r²SCAN+rVV10 of a compound with moments on an open d shell can be several times too narrow.", "r²SCAN+rVV10 can choose the wrong magnetic order, or give one to a crystal that really has none."], "structure": {"cell": {"a": 5.913, "b": 12.642, "c": 9.361, "beta": 125.67}, "sites": [["Cs", "4e", 0.2935, 0.1722, 0.5298], ["Ni", "2a", 0, 0, 0], ["P", "4e", 0.3306, 0.539, 0.3783], ["S", "4e", 0.0196, 0.0689, 0.7619], ["S", "4e", 0.2068, 0.658, 0.4628], ["S", "4e", 0.4827, 0.0757, 0.2386]], "relaxed_in": "r²SCAN+rVV10", "starting_structure": "a measured one from the Crystallography Open Database"}, "values": {"lines_allowed_by_symmetry": 30, "strongest_line_cm-1": null, "strongest_line_percent_of_area": null, "strongest_line_efficiency_1e-9_per_cm_per_sr": null, "total_efficiency_1e-9_per_cm_per_sr": null, "lines": [{"frequency_cm-1": 41, "symmetry": "Ag", "kinetic_energy_and_motion": "Cs 97%"}, {"frequency_cm-1": 46, "symmetry": "Bg", "kinetic_energy_and_motion": "Cs 97%"}, {"frequency_cm-1": 50, "symmetry": "Ag", "kinetic_energy_and_motion": "Cs 89%"}, {"frequency_cm-1": 52, "symmetry": "Bg", "kinetic_energy_and_motion": "Cs 88%"}, {"frequency_cm-1": 53, "symmetry": "Ag", "kinetic_energy_and_motion": "Cs 85%"}, {"frequency_cm-1": 68, "symmetry": "Bg", "kinetic_energy_and_motion": "S 52%, Cs 43%"}, {"frequency_cm-1": 77, "symmetry": "Bg", "kinetic_energy_and_motion": "Cs 65%, S 32%"}, {"frequency_cm-1": 81, "symmetry": "Ag", "kinetic_energy_and_motion": "S 71%, Cs 22%"}, {"frequency_cm-1": 109, "symmetry": "Ag", "kinetic_energy_and_motion": "S 94%"}, {"frequency_cm-1": 111, "symmetry": "Bg", "kinetic_energy_and_motion": "S 91%"}, {"frequency_cm-1": 140, "symmetry": "Bg", "kinetic_energy_and_motion": "S 98%"}, {"frequency_cm-1": 141, "symmetry": "Ag", "kinetic_energy_and_motion": "S 96%"}, {"frequency_cm-1": 186, "symmetry": "Bg", "kinetic_energy_and_motion": "S 95%"}, {"frequency_cm-1": 186, "symmetry": "Ag", "kinetic_energy_and_motion": "S 94%"}, {"frequency_cm-1": 187, "symmetry": "Ag", "kinetic_energy_and_motion": "S 95%"}, {"frequency_cm-1": 189, "symmetry": "Bg", "kinetic_energy_and_motion": "S 95%"}, {"frequency_cm-1": 219, "symmetry": "Ag", "kinetic_energy_and_motion": "S 90%"}, {"frequency_cm-1": 219, "symmetry": "Bg", "kinetic_energy_and_motion": "S 90%"}, {"frequency_cm-1": 245, "symmetry": "Ag", "kinetic_energy_and_motion": "S 76%, P 24%"}, {"frequency_cm-1": 247, "symmetry": "Bg", "kinetic_energy_and_motion": "S 76%, P 24%"}, {"frequency_cm-1": 275, "symmetry": "Bg", "kinetic_energy_and_motion": "S 80%, P 20%"}, {"frequency_cm-1": 275, "symmetry": "Ag", "kinetic_energy_and_motion": "S 79%, P 21%"}, {"frequency_cm-1": 396, "symmetry": "Bg", "kinetic_energy_and_motion": "S 79%, P 21%"}, {"frequency_cm-1": 397, "symmetry": "Ag", "kinetic_energy_and_motion": "S 79%, P 21%"}, {"frequency_cm-1": 565, "symmetry": "Ag", "kinetic_energy_and_motion": "P 62%, S 38%; stretches P–S"}, {"frequency_cm-1": 568, "symmetry": "Bg", "kinetic_energy_and_motion": "P 74%, S 26%"}, {"frequency_cm-1": 569, "symmetry": "Ag", "kinetic_energy_and_motion": "P 76%, S 24%"}, {"frequency_cm-1": 573, "symmetry": "Bg", "kinetic_energy_and_motion": "P 63%, S 37%; stretches P–S"}, {"frequency_cm-1": 598, "symmetry": "Ag", "kinetic_energy_and_motion": "P 63%, S 37%; stretches P–S"}, {"frequency_cm-1": 600, "symmetry": "Bg", "kinetic_energy_and_motion": "P 64%, S 36%; stretches P–S"}], "optical_modes_by_where_symmetry_allows_them": {"Raman": "15Ag + 15Bg", "infrared": "17Au + 16Bu"}}, "ground_state": {"method": "r²SCAN+rVV10", "program": "dft", "energy_above_hull_meV_per_atom": 0, "magnetic_order": "antiferromagnetic"}, "notes_on_the_results": {"notes": ["The run for the Raman lines' strengths gave no result.", "A separate calculation of its harmonic spectrum, by frozen waves, found no imaginary mode at its own wavevectors."]}, "run_times": {"this_property": ["r²SCAN+rVV10 finite-difference Γ-point phonons with their ground state (44 atoms, 16 k-points, spin-polarised): 15 min on 16 vCPUs (AMD EPYC).", "PBEsol single point (44 atoms, 8 k-points, spin-polarised): 13 s on 16 vCPUs (Intel Xeon).", "PBEsol DFPT Raman tensors and χ⁽²⁾ with their ground state, stopped by an error (44 atoms, 18 k-points, spin-polarised): 34 min on 16 vCPUs (Intel Xeon).", "Together these used 13 vCPU-hours."]}}